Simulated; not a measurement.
{"formula": "Na2USnCl8", "space_group": "P2/m", "property": "effective masses", "method": {"name": "r²SCAN+U without spin–orbit coupling or phonons, as the bare bands' conductivity masses, averaged over each edge's carriers at 300 K", "program": "The DFT code and BoltzTraP2 26.3.1", "known_error": "We have no test on magnets or on bands as narrow as its electrons', whose masses depend strongly on the functional and the U, and whose real carriers often hop as small polarons."}, "notes": ["A carrier's mass is the harmonic mean over directions.", "The distance to the next band is the least at one k-point, among the states within 0.1 eV of the edge.", "A density-of-states mass is that of one band with both spins which would hold as many carriers.", "The moments are held in their order, which a real crystal may have lost at 300 K. Another order, even of nearly the same energy, can halve or double a heavy mass.", "Values are capped at 50 mₑ. A heavier mass is only rough, and the interpolation's noise can make it far too light.", "These masses can depend strongly on the U, and with the same U two codes differed by a quarter in one of our tests. Real carriers in such a crystal may hop as small polarons, which are left out.", "In reality an actinide's 5f bands are much changed by spin–orbit coupling and by correlation, which are left out, so the figures for any edge that is made of them are only a rough guide.", "Coordinates of k are in the reciprocal axes of the conventional cell.", "The remaining notes are on the crystal's structure and ground state.", "The ground state's moments on uranium are the spins alone, without the orbital moments that spin–orbit coupling brings. The real moments on uranium, and their order, may be quite different, or they may vanish.", "In our tests on UO₂, CeO₂ and CeF₃, the gap in r²SCAN+U was about 1 to 3 eV too narrow (against the measured gaps in Chen and Kaltsoyannis, J. Phys. Chem. C 126, 11426, 2022; Lukens et al., Chemical Science, 2023; and Itoh et al., Journal of Luminescence, 2009).", "r²SCAN+U can choose the wrong magnetic order, or give one to a crystal that really has none."], "caution": "Some of these results are doubtful; see the notes after them.", "values": {"electron_mass_mₑ": "over 50", "electron_masses_by_direction_mₑ": {"along a": "over 50", "along b": "over 50", "normal to the ab plane": "over 50"}, "electron_density_of_states_mass_mₑ": 17, "effective_density_of_conduction_states_at_300_K_per_cm3": 1.8e+21, "conduction_bottom_at": "Γ", "distance_to_the_next_conduction_band_of_its_spin_eV": 0.43, "distance_to_the_conduction_bottom_of_the_other_spin_eV": 1.05, "hole_mass_mₑ": 0.89, "hole_masses_by_direction_mₑ": {"along [101]": 0.39, "along b": 1.2, "at 2° from [10−1]": "over 50"}, "hole_density_of_states_mass_mₑ": 2.3, "effective_density_of_valence_states_at_300_K_per_cm3": 8.7e+19, "valence_top_at": "zone-boundary point k = (0, 0.5, 0.5)", "distance_to_the_next_valence_band_of_its_spin_eV": 0.68, "distance_to_the_valence_top_of_the_other_spin_eV": 0.04}, "structure": {"cell": {"a": 6.316, "b": 8.531, "c": 6.556, "beta": 92.52}, "sites": [["Na", "2i", 0, 0.259, 0], ["U", "1g", 0.5, 0, 0.5], ["Sn", "1h", 0.5, 0.5, 0.5], ["Cl", "2m", 0.2325, 0, 0.1776], ["Cl", "2n", 0.2247, 0.5, 0.172], ["Cl", "4o", 0.2791, 0.2277, 0.6612]], "relaxed_in": "r²SCAN+U (U = 1 eV on uranium)", "starting_structure": "a calculated one from the Alexandria database"}, "ground_state": {"method": "r²SCAN+U", "program": "dft", "energy_above_hull_meV_per_atom": 39, "magnetic_order": "ferromagnetic", "kind_of_order_is_decided_in_this_method": false}, "notes_on_the_results": {"notes": ["The conduction band comes within 0.02 eV of its bottom at the zone-boundary point k = (0, 0.5, 0.5) too.", "Electrons, whose edge lies at Γ: 100 mₑ along a, 1700 along b and 2700 normal to the ab plane, with a harmonic mean of 280. Their band comes within 0.02 eV of that edge at the zone-boundary point k = (0, 0.5, 0.5), where the gap counts as direct. Their density-of-states mass, that of one band with both spins which would hold as many carriers as all their valleys do, is 17.0 mₑ. At the edge's own wavevector, the next band of its spin lies 0.47 eV higher. Among the states within 0.1 eV of the edge, that vertical distance falls to about 0.43 eV. The other spin's edge lies about 1.05 eV higher.", "Holes, whose edge lies at the zone-boundary point k = (0, 0.5, 0.5): 0.39 mₑ along [101], 1.24 along b and 220 at 2° from [10−1], with a harmonic mean of 0.89. Their density-of-states mass, that of one band with both spins which would hold as many carriers as all their valleys do, is 2.29 mₑ. At the edge's own wavevector, the next band of its spin lies 0.83 eV lower. Among the states within 0.1 eV of the edge, that vertical distance falls to about 0.68 eV. The other spin's edge lies about 0.04 eV lower.", "The gap of these bands, 0.96 eV, is well under HSE06's, 2.11, so their edges may be other states than the real ones, or have other shapes.", "The remaining notes are on the crystal's structure and ground state.", "The magnetic order is undecided, since the lowest states are too close to rank with confidence."]}, "run_times": {"this_property": ["r²SCAN+U single point with band energies, 5 runs (12 atoms, 108 k-points, spin-polarised): from 54 s (bands at 52 k-points) to 90 s (bands at 320 k-points) on 16 vCPUs (Intel Xeon), summing to 6.0 min.", "BoltzTraP2, band interpolation and Boltzmann transport (12 atoms, 4 bands, 533 irreducible k-points): 3 s on 4 vCPUs (AMD EPYC).", "Together these used 96 vCPU-minutes."]}}